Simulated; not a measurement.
{"material": "amorphous N₂₈Ti₂₈Mg₂₃Cu₂₁", "family": "amorphous metals", "design": {"base": "Ti", "second": "N", "second_percent": 28, "third": "Mg", "third_percent": 23, "fourth": "Cu", "fourth_percent": 21}, "nominal_atomic_percent": {"Cu": 21.0, "Mg": 23.0, "N": 28.0, "Ti": 28.0}, "method": "The learned potential PET-MAD-S 1.6 cooled 6 melts of about 100 atoms (starting temperature 2800 to 3100 K) at 61 to 570 K/ps, with its pressure corrected to DFT's, to 45% of their starting temperature, and then to 300 K in a few ps. r²SCAN then relaxed each glass's atoms and volume at 0 K. Where there is nitrogen, springs keep its atoms from pairing while a cell is hot, so a real melt might lose that nitrogen as gas. So fast a quench leaves more disorder than a real glass has, and the composition may really crystallise or unmix. VASP then calculated the cells in r²SCAN at one k-point, without spin. A cell counts as relaxed if no force is over 0.15 eV/Å. A learned potential proposes how the ions follow a strain, and directions in which it slides are pinned. That can leave one cell's modulus a fifth too high. The moduli are Voigt's averages, an upper bound. Neighbours are counted within the mean of their solid-angle shells (but within 0.4 Å of the sum of their covalent radii for a pair with N), and their means are over the atoms. The mean bond length averages each kind of bond's median. The formation energy is from the elements' crystals and molecules, whose runs had their own cutoff and k-meshes, with no correction.", "check_against_measurements": {"summary": "Against measurements on amorphous metals, this method's mean error, and its root-mean-square error in a change, were: density 3% high and 9% (31 cases); Young's modulus 9% low and 17% (58 cases, and 2 with no value). Over amorphous materials of all sorts, they were 1% high and 2% for 50 bond lengths, and 1% high and 13% for 53 coordination numbers. No formation energy or thermal conductivity was compared. Magnetisations were compared almost only for alloys rich in Fe, Co and Ni. The spins start parallel, so a dilute alloy can keep a moment here and really be no ferromagnet, as Co₄₅Y₅₅ did, with 0.12 T.", "properties": {"density": {"bar": "missed, with an error in a change of 9%, against a bar of 5.5% and 80% for predicting no change", "least_change_taken_as_resolved": "10%"}, "Young's modulus": {"bar": "missed, with an error in a change of 17% (20% among films), against a bar of 11% and 81% for predicting no change", "least_change_taken_as_resolved": "22%"}}}, "caution": "Some of these results are doubtful; see the notes after them.", "density_g_per_cm3": {"mean": 4.5, "standard_error": 0.032, "cells": 6}, "youngs_modulus_gpa": null, "mean_coordination": {"mean": 10.067, "standard_error": 0.102, "cells": 6}, "mean_bond_length_angstrom": {"mean": 2.628, "standard_error": 0.004, "cells": 6}, "formation_energy_ev_per_atom": {"mean": -0.757, "standard_error": 0.011, "cells": 6}, "reuss_lower_bound_on_youngs_modulus_gpa": null, "neighbours": {"Cu": {"Cu": {"number": 3.794, "median_distance_angstrom": 2.507}, "Mg": {"number": 4.333, "median_distance_angstrom": 2.763}, "N": {"number": 0.23, "median_distance_angstrom": 2.032}, "Ti": {"number": 1.841, "median_distance_angstrom": 2.756}}, "Mg": {"Cu": {"number": 3.957, "median_distance_angstrom": 2.763}, "Mg": {"number": 3.493, "median_distance_angstrom": 3.1}, "N": {"number": 1.594, "median_distance_angstrom": 2.168}, "Ti": {"number": 3.167, "median_distance_angstrom": 3.045}}, "N": {"Cu": {"number": 0.173, "median_distance_angstrom": 2.032}, "Mg": {"number": 1.31, "median_distance_angstrom": 2.168}, "Ti": {"number": 3.905, "median_distance_angstrom": 2.062}}, "Ti": {"Cu": {"number": 1.381, "median_distance_angstrom": 2.756}, "Mg": {"number": 2.601, "median_distance_angstrom": 3.045}, "N": {"number": 3.905, "median_distance_angstrom": 2.062}, "Ti": {"number": 5.0, "median_distance_angstrom": 2.911}}}, "notes_on_the_results": {"known_limit": "A later test found that the cells of amorphous N₂₈Ti₂₈Mg₂₃Cu₂₁ have partly unmixed. On average, Cu is 39% of the atoms in a cell's richer half and 7% in the other, where a random mix would give about 28% and 14%. The means over the cells may therefore depend on their size, and needn't be a uniform film's. The mean bond length averages each kind of bond's median length, by their numbers. So it isn't a true mean, and can't show a tail of long bonds.", "why_null": "Values of youngs_modulus_gpa and reuss_lower_bound_on_youngs_modulus_gpa that aren't known to be sound are left out.", "remarks": ["4 of the 6 melts showed Bragg peaks at first, and ended amorphous only when cooled again, faster.", "Cell 3 gave no elastic constants. They came out unstable, which this method's noise can cause."]}, "run_times": ["melt and quench on the learned potential PET-MAD-S 1.6 (with VASP's single points, to correct its pressure), 6 runs (99 to 101 atoms): 8,061 to 14,189 s each on 4 vCPUs (AMD EPYC).", "r²SCAN relaxation in VASP, 6 runs (99 to 101 atoms): 975 to 8,778 s each on 16 vCPUs (AMD EPYC, Intel Xeon).", "r²SCAN elastic constants in VASP, 5 runs (99 to 101 atoms): 1,653 to 2,976 s each on 16 vCPUs (AMD EPYC, Intel Xeon).", "r²SCAN elastic constants in VASP, with no result: 1,446 s on 16 vCPUs (AMD EPYC)."]}